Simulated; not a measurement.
{"step": "Si2H6* + Cl* → SiH3SiH2* + HCl*", "face": "ZrSi₂(021)", "about": "Part of a network of reactions for the thermal atomic layer deposition of ZrSi2 on itself. The slab was cut from the crystal at rev-vdW-DF2's lattice (a = 3.698, b = 14.789, c = 3.674 Å), and is 8.9 Å thick, with its lowest 56% of atoms held and Si outermost. In rev-vdW-DF2 it had the lowest surface energy, by only 2.8%, of 36 endings of 9 low-index faces that aren't polar, each in its smallest cell, at chemical potentials midway between those of the film's equilibria with its two neighbouring solids. In rev-vdW-DF2's tests of this slab with Cl, CO and an adatom, a finer k-mesh than the energies' moved an energy of adsorption by up to 0.02 eV (1.3%), a wider cell (where the site was the same) by 0.03 eV (2.3%), and more held layers by 0.10 eV (7.1%), where the percentages are of those energies' mean size. By rev-vdW-DF2's static energies this ending would take up more Si even at the film's Si-poor limit, so a lone fragment here binds to a face that would probably be partly covered.", "method": "Plane-wave PAW DFT in our DFT code. rev-vdW-DF2 made the structures and vibrations, from starts that learned potentials proposed, and r²SCAN+rVV10, optB88-vdW and RPBE are single points on those structures. optB88-vdW is close kin to rev-vdW-DF2, so their agreement shows little, and RPBE has no dispersion, so it binds large fragments too weakly. A star marks what is adsorbed. Each fragment is alone in its cell on a clean face, where a film that grows is crowded and rough. Energies are electronic, with no zero-point energy unless they say so. The slab is Zr18Si36, with its lowest 30 atoms held, in a cell of 0.92 nm² by 27.5 Å, with a dipole correction. Its k-mesh is 2×2 shifted for structures and 3×3 for energies, which are extrapolated from a Gaussian smearing of 0.2 eV. Each energy had a search for lower electronic states. rev-vdW-DF2's also tested for a magnet, and the other methods have spin only where it found one. Wavenumbers are with the slab held still, so by the reduced mass the stretch of a bond to one of its atoms is too low, by up to about half where that atom is much the lighter. Reactants and products are each at their lowest found, and apart, from runs that aren't among those timed here. For a metal complex that any cycle doses, a whole silane, H2, O2, O3 and N2O, that is only among the forms in which it lands from the gas. Atoms count as bonded within 1.22 times the sum of their covalent radii plus 0.1 Å, and hollows of different stacking aren't told apart.", "search": "The learned potential PET-MAD began 36 scans and 80 guesses with the bonds half made, and refined the lowest, which it also tried at 24 other places. Another learned potential climbed from 32 copies of the lowest tops. DFT tried 3 of the lowest paths, and a lower one may exist. Moves between sites and conformers are taken to be faster than the step. One calculator jumped between all these structures, which is the likely cause of any warning on its trajectory's energy.", "known_errors": ["Against 15 barriers of small molecules on Ru, Rh, Ir and NiAl, derived from measurements (three are those of functionals that match molecular beams, one of them RPBE), the mean absolute error was 0.41 eV (46% of the mean size) in rev-vdW-DF2, 0.50 (55%) in r²SCAN+rVV10, 0.35 (39%) in optB88-vdW and 0.16 (18%) in RPBE. On average rev-vdW-DF2 put the 7 from the gas 0.56 eV (77%) too low, the 5 splittings on the surface 0.29 eV (31%) too low and the 3 recombinations 0.28 eV (22%) too high. In rev-vdW-DF2, 29 differences between them of over 0.2 eV (0.87 on average) were 58% off, and 86% had the right sign. So rev-vdW-DF2 missed our pass mark (0.2 eV and 25%, with differences under 50% off and 85% right in sign). RPBE met it. Trends between faces are barely tested. No measured case had a halogen, a precursor or a large ligand, or was on Mo or a silicide.", "A random 162 steps were searched again on PET-MAD alone, about three times as hard and from another seed. In rev-vdW-DF2 its top was over 0.1 eV lower (about 14% of a typical barrier) in 24, and that much higher in 11. Only 10 of the lower ones were converged saddles that lead to the products, and those were at most 0.5 eV lower.", "As a test of the program alone, VASP made r²SCAN+rVV10 single points on the same structures for 1099 steps of smaller fragments without spin. Its barriers differed from our DFT code's by a mean 0.004 eV (0.6% of their mean size), and by at most 0.03."], "outcome": "The top is a saddle that was converged on DFT's forces, with a negative curvature along its mode. DFT relaxations from its two sides gave the structures before and after it. Those could stop at 0.05 eV/Å, so either may be a shelf and no true minimum.", "top_above_the_reactants_eV": {"rev-vdW-DF2": 1.58, "r²SCAN+rVV10": 1.61, "optB88-vdW": 1.68, "RPBE": 1.45, "range": "0.23 eV, 15% of their mean size (0.10 eV without RPBE)"}, "reaction_energy_eV": {"rev-vdW-DF2": 0.6, "r²SCAN+rVV10": 0.64, "optB88-vdW": 0.68, "RPBE": 0.52, "range": "0.16 eV, 26% of their mean size (0.08 eV without RPBE)", "signs": "agree"}, "rates": {"about": "By transition-state theory, at kT/h over the highest in free energy of the top and the two sides, with no tunnelling, diffusion or count of equivalent paths. Where two fragments meet, a constant is per site, and is to be multiplied by both coverages. The adsorbate's atoms vibrate harmonically on a rigid slab, with imaginary modes and those under 50 cm⁻¹ raised to that, which understates the entropy of what is loosely bound.", "°C": [200, 300, 400], "forward": {"rev-vdW-DF2_zero_point_change_to_the_top_eV": -0.13, "rev-vdW-DF2_prefactor_over_the_top_at_300_°C_per_s": "1.0e+13", "log10_rate_constant_per_s": {"rev-vdW-DF2": [-2.5, 0.3, 2.2], "r²SCAN+rVV10": [-2.9, 0.0, 2.0], "optB88-vdW": [-3.6, -0.6, 1.5], "RPBE": [-1.2, 1.4, 3.1], "range": [2.4, 2.0, 1.6], "range_without_RPBE": [1.1, 0.9, 0.7]}}, "backward": {"rev-vdW-DF2_zero_point_change_to_the_top_eV": -0.13, "rev-vdW-DF2_prefactor_over_the_top_at_300_°C_per_s": "1.2e+13", "log10_rate_constant_per_s": {"rev-vdW-DF2": [3.9, 5.6, 6.8], "r²SCAN+rVV10": [4.0, 5.6, 6.8], "optB88-vdW": [3.7, 5.4, 6.6], "RPBE": [4.4, 5.9, 7.1], "range": [0.7, 0.5, 0.5], "range_without_RPBE": [0.3, 0.2, 0.2]}}}, "in_rev-vdW-DF2": {"apart": {"Si2H6*": "Si to 1 Zr (×2); H to 1 Zr (×2)", "Cl*": "Cl to 1 Si and 1 Zr", "HCl*": "Cl to 1 Zr", "SiH3SiH2*": "Si to 1 Si and 1 Zr; H to 1 Zr (×2); Si to 1 Zr"}, "along_the_path": {"before": {"eV_against_the_top_on_the_structures_mesh": -1.54, "parting_Si1–H4_Å": 1.49, "forming_H4–Cl9_Å": 3.43, "bonded": "Si to 1 Zr; H to 1 Zr; Cl to 1 Si and 1 Zr"}, "top": {"eV_against_the_top_on_the_structures_mesh": 0.0, "parting_Si1–H4_Å": 1.99, "forming_H4–Cl9_Å": 1.51, "bonded": "Si to 1 Si and 1 Zr; H to 1 Zr; Cl to 1 Si and 1 Zr"}, "after": {"eV_against_the_top_on_the_structures_mesh": -0.84, "parting_Si1–H4_Å": 3.78, "forming_H4–Cl9_Å": 1.32, "bonded": "Si to 1 Si and 1 Zr; H to 1 Zr; Cl to 1 Zr"}}, "at_the_top": {"bonds_to_the_slab_Å": {"Si1–Si(s)": [2.42], "Si1–Zr(s)": [2.98], "H3–Zr(s)": [2.12], "Cl9–Si(s)": [2.58], "Cl9–Zr(s)": [2.83]}, "own_bonds_Å": {"Si1–H2": 1.5, "Si1–H3": 1.57, "Si1–Si5": 2.39, "Si5–H6": 1.49, "Si5–H7": 1.5, "Si5–H8": 1.49, "H4–Cl9": 1.51}, "bader_charge_e": -0.42, "bader_charges_e": {"Si1": 1.02, "H2": -0.6, "H3": -0.65, "H4": 0.18, "Si5": 2.0, "H6": -0.64, "H7": -0.64, "H8": -0.64, "Cl9": -0.45}, "work_function_eV": {"clean": 4.95, "with_it": 4.25}, "d_band_centre_of_the_bonded_atoms_when_clean_eV": 1.31, "largest_move_of_a_slab_atom_Å": 0.53, "wavenumbers_cm-1": "702i 45 61 76 105 137 161 168 200 289 341 392 465 491 523 615 684 729 823 910 913 1068 1687 2080 2137 2161 2170", "structure_Å": "Si1 0.00 0.00 1.51; H2 1.19 0.72 2.07; H3 -0.93 1.16 1.01; H4 -0.88 -1.77 1.35; Si5 -1.26 -0.36 3.52; H6 -2.69 -0.56 3.18; H7 -1.09 0.88 4.35; H8 -0.73 -1.54 4.26; Cl9 -1.89 -2.90 1.30; Zr(s) -1.19 0.85 -1.08; Si(s) 1.08 -0.78 -0.51; Zr(s) -3.22 -2.25 -1.12; Si(s) -0.87 -3.85 -0.87"}}, "notes": ["Si2H6* is taken as it lands from the gas, with no full bond from its Si to the slab. A form with one may be much lower, and may be the one in which it lands on another face."], "doubts": ["Some of these results are doubtful; see the notes after them."], "notes_on_the_results": {"doubts": ["Si2H6* has a pose 0.50 eV lower in rev-vdW-DF2 that counts as broken, though its Si–Si distance is only 3.02 Å, so its energy depends on where a bond is taken to end."]}, "run_times": ["a search for a fragment's poses with the learned potential PET-MAD (62 atoms): 143 s on 16 vCPUs (Intel Xeon).", "a search for a step's saddles with the learned potential PET-MAD (63 atoms): 2,541 s on 16 vCPUs (AMD EPYC).", "rev-vdW-DF2 search for a saddle and its ends in our DFT code, with the learned potential PET-MAD choosing the steps, 2 runs (63 atoms): 438 to 881 s each on 16 vCPUs (Intel Xeon).", "rev-vdW-DF2 relaxation of a slab in our DFT code (54 atoms): 18 s on 16 vCPUs (AMD EPYC).", "rev-vdW-DF2 single point on a slab in our DFT code, with a search for lower electronic states, 3 runs (54 to 63 atoms): 10 to 658 s each on 16 vCPUs (AMD EPYC, Intel Xeon).", "r²SCAN+rVV10 single point on a slab in our DFT code, with a search for lower electronic states, 2 runs (54 to 63 atoms): 128 to 227 s each on 16 vCPUs (Intel Xeon).", "optB88-vdW single point on a slab in our DFT code, with a search for lower electronic states, 2 runs (54 to 63 atoms): 75 to 81 s each on 16 vCPUs (Intel Xeon).", "RPBE single point on a slab in our DFT code, with a search for lower electronic states, 2 runs (54 to 63 atoms): 42 to 48 s each on 16 vCPUs (Intel Xeon).", "searches for saddles and their ends with a learned potential, and not DFT (63 atoms): 31 s on one shared H100.", "rev-vdW-DF2 force constants of an adsorbate by finite differences in our DFT code, 2 runs (63 atoms): 159 to 397 s each on 16 vCPUs (AMD EPYC, Intel Xeon)."]}